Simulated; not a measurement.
{"formula": "Zn2GeSiP4", "space_group": "I-4", "property": "point defect", "of": {"defect": "Tb on Zn's site", "site": ["Zn", "2c", 0, 0.5, 0.25]}, "method": {"name": "r²SCAN supercell at one k-point, searched from several starting structures in PBEsol, corrected for its size, and set against HSE06's band edges, with the 4f electrons of Tb held in the core, as many as Tb³⁺ has", "program": "VASP 6.6.1, with our DFT code for the band edges and the permittivity, and pydefect 0.10.1 for the correction", "known_error": "This sort of defect wasn't checked systematically, but donors' levels deeper than 0.1 eV were 0.4 eV from measured ones on average, and anion vacancies' 0.6 eV; any level at which the 4f shell of Tb gains or loses an electron is missing, and so is any charge that needs one; formation energies were 0.5 eV off for Schottky and Frenkel pairs, nearly all in halides, and a like calculation of neutral oxygen vacancies was 0.8 eV off."}, "notes": ["The 4f electrons of Tb are held in the core, so any band edge, level or trapping that they would bring is left out.", "The remaining notes are on the crystal's structure and ground state.", "The gap in r²SCAN is typically 20 to 30% too narrow, by our tests."], "caution": "Some of these results are doubtful; see the notes after them.", "structure": {"cell": {"a": 5.413, "c": 10.595}, "sites": [["Zn", "2a", 0, 0, 0], ["Zn", "2c", 0, 0.5, 0.25], ["Ge", "2b", 0, 0, 0.5], ["Si", "2d", 0, 0.5, 0.75], ["P", "8g", 0.2395, 0.2563, 0.6277]], "relaxed_in": "r²SCAN", "starting_structure": "a calculated one from the Open Quantum Materials Database"}, "values": {"host_band_gap_eV": 1.89, "stable_charges": [1, 0], "transition_levels": [{"charges": "+1/0", "above_valence_band_eV": 1.7, "below_conduction_band_eV": 0.19}], "formation_energy_with_fermi_level_at_valence_band_top_eV": {"+1": 1.43, "0": 3.13, "-1": 5.32, "-2": 7.73}, "formation_energy_with_fermi_level_in_mid_gap_eV": 2.37, "growth_for_these_energies": {"favours_the_defect": "most", "chemical_potentials_from_elements_at_0_K_eV": {"Tb": -3.69, "Zn": -1.05}, "in_equilibrium_with": ["elemental Ge", "solid ZnGeP₂ from the Materials Project", "solid TbP₅ (structure by analogy)", "solid TbP from the Materials Project"]}, "unpaired_electrons_outside_4f_shells": {"+1": 0, "0": 1}, "capture_of_a_carrier": {"charge_before": 0, "captures": "hole", "zero_phonon_line_eV": 1.7, "relaxation_energy_eV": 0.08, "mean_phonon_energy_meV": null, "huang_rhys_factor": null, "classical_barrier_to_nonradiative_capture_eV": null, "emission_peak_if_radiative_eV": 1.62, "emission_width_at_300_K_eV": 0.15}}, "ground_state": {"method": "r²SCAN", "program": "our DFT code", "energy_above_hull_meV_per_atom": 0, "magnetic_order": "none"}, "notes_on_the_results": {"notes": ["Charges from +1 to −3 were calculated, in a supercell of 48 atoms whose images lie 10.1 Å apart. There, at one mean-value k-point, away from Γ, VASP relaxed 18 defect structures with PBEsol, and then, with r²SCAN, the best at each charge that the defect held. A relaxation stops, often at its first step in the second functional, once it is predicted to gain under 4 meV more in the first or 8 meV in the second, and that gain is counted. One that runs out of steps may have up to 50 meV left. The size correction (after Kumagai and Oba) uses a static permittivity of 11.7 to 11.9 by axis. Of two sites it is on the one that is lowest at a charge of +1, by 0.10 eV in PBEsol. Its other charges were started only there, and on another site its levels may differ.", "Aligned by the mean electrostatic potential, HSE06's valence-band top lies 0.30 eV below r²SCAN's, and its conduction-band bottom 0.17 eV above r²SCAN's, whose gap is 1.41 eV with the supercell's settings. Unless it is said below, a deep level stays put while those edges move, so its depth changes by that edge's shift.", "No negative state was found to be stable in the gap (though the crossing (0/−1) lies only 0.30 eV inside the conduction band).", "At a charge of +1, it has 4 P at 2.65 Å, where Zn had 4 P at 2.36 Å. At a charge of 0, with one unpaired electron and 35% of the atoms' spin on one Tb, it has 4 P at 2.64 Å, where Zn had 4 P at 2.36 Å.", "At a charge of −1 it or the atoms near it can rearrange, but the best such structure that was found misses being stable by 0.30 eV where it comes nearest: it has 4 P at 2.63 to 2.84 Å and 1 Ge at 2.90 Å, where Zn had 4 P at 2.36 Å, and lies 1.0 Å off the site, and one P atom has moved 1.0 Å away from the defect's site.", "At a charge of 0 the defect can capture a hole from the valence-band top, which frees 1.70 eV. The atoms then move, by 2.3 amu^½ Å in mass-weighted distance, and give 0.08 eV to phonons, so the emission peaks at 1.62 eV. Of that relaxation, 0.02 eV is the correction for the cell's size, mostly for the ions' polarisation beyond it. The motion and its forces are only those within the cell. They relax too little within the cell for the phonons' energy to be told from noise, but by a classical estimate the band is 0.15 eV wide at half its height at 300 K. As it came, that energy is 31 meV, for a Huang–Rhys factor of 2.6, which is only for information. The two states' parabolas cross 8.1 eV up, which is the classical barrier to capture without light. Any error in HSE06's gap passes into these energies. This isn't the light of a transition within Tb's own d or f shells, which wasn't calculated. With so little relaxation the barrier can't be told from noise either. In our tests in GaN, this method's emission peaks were 0.15 to 0.9 eV too low.", "With the Fermi level at the valence-band top, the formation energy is 10.41 eV at a charge of −3. By these runs that charge is never stable, and in a larger cell the defect may not keep it.", "At a charge of −2, where it isn't stable, the last carriers may be the band's own, which only so small a cell holds near the defect. Only the nearest neighbours are listed, so longer bonds may be left out."]}, "run_times": {"this_property": ["Our DFT code, r²SCAN single point (8 atoms, 75 k-points): 7 s on 4 vCPUs (AMD EPYC).", "Our DFT code, HSE06 single point with band energies, 2 runs (8 atoms, 5×5×5 k-mesh): 62 s (bands at 1 k-point) and 91 s (bands at 3 k-points) on 16 vCPUs (AMD EPYC).", "Our DFT code, r²SCAN single point with band energies (8 atoms, 128 k-points, bands at 4 k-points): 10 s on 4 vCPUs (AMD EPYC).", "Our DFT code, r²SCAN DFPT Γ-point phonons, permittivity and Born charges with their ground state (8 atoms, 5×5×5 k-mesh, further k-points of its own for the field's response): 27 s on 16 vCPUs (AMD EPYC).", "pydefect, finite-size charge corrections, 23 runs: 2 to 3 s each on 4 vCPUs, summing to 52 s.", "Its runs, timed or not, include those on the perfect crystal, and any on an element, but not those behind its hull of competing phases."]}}